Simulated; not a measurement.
{"material": "amorphous La₀.₈Zr₀.₂O₁.₆ on Si₃Ge", "family": "amorphous insulators on silicon, germanium and other cubic channels", "design": {"channel": "Si3Ge", "host": "La", "guest": "Zr", "share": 0.2, "nitrogen": 0}, "what": "one periodic stack of amorphous La₀.₈Zr₀.₂O₁.₆ and Si₃Ge(001), with two interfaces", "formula": "La32Zr8Ge24O80Si64", "method": "A stack is periodic, with two abrupt interfaces on Si₃Ge(001), and has no native oxide, interlayer, hydrogen or fixed charge. The insulator has just enough extra anions to take the electrons of the faces' cut bonds. The channel is an unstrained, ordered cell of eight atoms, and not a random alloy. The insulator was melted and quenched between the faces by the learned potential PET-MAD, with every mass set to 25 u, under restraints that keep the channel whole, its back bonds free of anions, the anions apart and the film unpolarised. Then r²SCAN relaxed it for up to about eight steps at one k-point, with the channel's inner planes held, and lined up the two sides by the potentials at their atoms. The insulator's edges are medians over 6 cells of the glass alone, which PET-MAD quenched and r²SCAN relaxed. They are from PBE0 with 1/ε∞ of exact exchange, in one snapshot of PET-MAD's zero-point and 300 K vibrations. The channel's edges are HSE06's at r²SCAN's lattice, with the valence edge raised as spin–orbit coupling raises r²SCAN's. The code is our DFT code, but for the channel's lattice and spin–orbit shift and the glass's ε∞, which are VASP's.", "check_against_measurements": {"summary": "This method failed its check, against internal photoemission from one group on 12 channels and photoemission from seven groups on silicon. Between channels, a change in the insulator's conduction edge over the channel's valence edge was 0.68 eV off (root mean square), where 0.5 was allowed and predicting no change gives 0.70. A change of insulator was 0.69 eV off for electrons, against 0.64, and 0.87 for holes, against 0.92. Without silica, both were about twice as far off as predicting no change. Against internal photoemission, the conduction edges of insulators other than silica lay 0.5 eV too low on silicon, on average, and 0.5 eV too high on germanium. Barriers for holes were 0.7 eV too high on average, and Al₂O₃'s and HfO₂'s on silicon 0.9 to 2.3 eV too high. Nine of the alloy channels weren't compared, SiGe among them. The channel's gap, which the barrier for electrons subtracts, is unchecked, as are the density, the permittivity and the bonds.", "properties": {}}, "caveats": ["The potential feels no long-range field, and it sets where the ions near the interface end up, and so the interface's dipole. Melting eight pairs again in r²SCAN moved their mean barriers by up to 0.7 eV, and the standard errors leave that out.", "A stack has a gap if r²SCAN gives it over 0.3 eV at its one k-point. The others are averaged in, and the mean is unsound if they are the majority.", "By our own rule, a cell is partly crystallised if its cations' strongest Bragg peak is over half a perfect crystal's. Glassy ones have 0.15 to 0.4 of it, and some lie between.", "The hybrid's gaps of these glasses can miss those of real films by about 2 eV either way. Silica's is 9.9 eV against a measured 8.9 (Afanas'ev and Stesmans, 2000)."], "against_photoemission": "This very pair wasn't compared. In the check's AlLaO₃ on Si, the insulator's conduction edge over the channel's valence edge is within 0.1 eV of one group's measured value, and the barrier for holes is 0.36 eV above what follows from that group's gap of the insulator. In the check's LaLuO₃ on Si, the insulator's conduction edge over the channel's valence edge is 0.12 eV below one group's measured value, and the barrier for holes is 0.21 eV above what follows from that group's gap of the insulator. In the check's LaScO₃ on Si, the insulator's conduction edge over the channel's valence edge is 0.18 eV below one group's measured value, and the barrier for holes is within 0.1 eV of what follows from that group's gap of the insulator. This design may miss by another amount.", "this_stack": {"electron_barrier_ev": 2.211, "hole_barrier_ev": 2.349, "r2scan_gap_at_one_k_point_ev": 1.143}, "mean_of_all_stacks": {"electron_barrier_ev": 2.069, "hole_barrier_ev": 2.49, "percent_with_a_gap": 100.0}, "partly_crystallised": false, "strongest_bragg_peak_of_the_cations": 0.396, "mean_atom_of_the_channel_faces": {"bonds_to_insulator_anions": 2.0, "bonds_to_insulator_cations": 0.0, "bonds_along_the_face": 0.0, "share_with_under_four_bonds": 0.0}, "largest_force_left_ev_angstrom": 0.092, "quench_ps": 14.4, "structure_from_learned_potential": {"lattice_angstrom": [[10.99, 0.0, 0.0], [0.0, 10.99, 0.0], [0.0, 0.0, 31.768]], "sites_fractional": [["Si", 0.982, 0.9865, 0.4266], ["Si", 0.2802, 0.2626, 0.4391], ["Si", 0.0197, 0.525, 0.438], ["Si", 0.2267, 0.7309, 0.4365], ["Si", 0.5165, 0.0262, 0.4313], ["Si", 0.7245, 0.2316, 0.4341], ["Si", 0.4817, 0.4816, 0.4286], ["Si", 0.7758, 0.7848, 0.4365], ["Ge", 0.1227, 0.3691, 0.3972], ["Si", 0.3757, 0.1307, 0.3896], ["Ge", 0.1232, 0.8666, 0.3891], ["Si", 0.3724, 0.6312, 0.392], ["Ge", 0.6242, 0.3717, 0.3878], ["Si", 0.8698, 0.1305, 0.3891], ["Ge", 0.623, 0.8741, 0.3923], ["Si", 0.88, 0.633, 0.3935], ["Si", 0.0005, 0.252, 0.348], ["Ge", 0.2508, 0.0003, 0.3468], ["Si", 0.9971, 0.7473, 0.3452], ["Ge", 0.2479, 0.4978, 0.3485], ["Si", 0.4983, 0.2486, 0.3444], ["Ge", 0.7483, 0.0002, 0.3458], ["Si", 0.4989, 0.7496, 0.3476], ["Ge", 0.7552, 0.5055, 0.3475], ["Si", 0.1236, 0.1264, 0.3027], ["Si", 0.3764, 0.3736, 0.3027], ["Si", 0.1236, 0.6264, 0.3027], ["Si", 0.3764, 0.8736, 0.3027], ["Si", 0.6236, 0.1264, 0.3027], ["Si", 0.8764, 0.3736, 0.3027], ["Si", 0.6236, 0.6264, 0.3027], ["Si", 0.8764, 0.8736, 0.3027], ["Si", 0.9986, 0.0014, 0.2604], ["Si", 0.2514, 0.2486, 0.2604], ["Si", 0.9986, 0.5014, 0.2604], ["Si", 0.2514, 0.7486, 0.2604], ["Si", 0.4986, 0.0014, 0.2604], ["Si", 0.7514, 0.2486, 0.2604], ["Si", 0.4986, 0.5014, 0.2604], ["Si", 0.7514, 0.7486, 0.2604], ["Ge", 0.1236, 0.3736, 0.2172], ["Si", 0.3764, 0.1264, 0.2172], ["Ge", 0.1236, 0.8736, 0.2172], ["Si", 0.3764, 0.6264, 0.2172], ["Ge", 0.6236, 0.3736, 0.2172], ["Si", 0.8764, 0.1264, 0.2172], ["Ge", 0.6236, 0.8736, 0.2172], ["Si", 0.8764, 0.6264, 0.2172], ["Si", 0.9986, 0.2486, 0.173], ["Ge", 0.2514, 0.0014, 0.173], ["Si", 0.9986, 0.7486, 0.173], ["Ge", 0.2514, 0.5014, 0.173], ["Si", 0.4986, 0.2486, 0.173], ["Ge", 0.7514, 0.0014, 0.173], ["Si", 0.4986, 0.7486, 0.173], ["Ge", 0.7514, 0.5014, 0.173], ["Si", 0.1236, 0.1264, 0.1297], ["Si", 0.3764, 0.3736, 0.1297], ["Si", 0.1236, 0.6264, 0.1297], ["Si", 0.3764, 0.8736, 0.1297], ["Si", 0.6236, 0.1264, 0.1297], ["Si", 0.8764, 0.3736, 0.1297], ["Si", 0.6236, 0.6264, 0.1297], ["Si", 0.8764, 0.8736, 0.1297], ["Si", 0.9976, 0.0036, 0.0871], ["Si", 0.2532, 0.2475, 0.0872], ["Si", 0.9979, 0.5027, 0.0863], ["Si", 0.2521, 0.7474, 0.0869], ["Si", 0.5011, 0.9985, 0.0863], ["Si", 0.7526, 0.2484, 0.086], ["Si", 0.5016, 0.4974, 0.0883], ["Si", 0.7507, 0.7495, 0.0868], ["Ge", 0.1245, 0.3737, 0.0443], ["Si", 0.3813, 0.1257, 0.0435], ["Ge", 0.1197, 0.8701, 0.045], ["Si", 0.3835, 0.6242, 0.0455], ["Ge", 0.6205, 0.3686, 0.0433], ["Si", 0.8813, 0.1319, 0.0414], ["Ge", 0.6206, 0.868, 0.0416], ["Si", 0.8758, 0.6291, 0.0425], ["Si", 0.0303, 0.2339, 0.998], ["Ge", 0.2404, 0.0072, 0.0022], ["Si", 0.9783, 0.7731, 0.9995], ["Ge", 0.2699, 0.4882, 0.0014], ["Si", 0.4821, 0.2629, 0.9981], ["Ge", 0.7612, 0.9914, 0.9992], ["Si", 0.519, 0.7176, 0.9987], ["Ge", 0.7368, 0.5087, 0.9999], ["O", 0.8735, 0.8958, 0.4455], ["O", 0.5213, 0.0412, 0.6295], ["O", 0.184, 0.3306, 0.7686], ["O", 0.7821, 0.8468, 0.73], ["O", 0.0059, 0.291, 0.9519], ["O", 0.8975, 0.8522, 0.8206], ["La", 0.0215, 0.8596, 0.6079], ["O", 0.6358, 0.2114, 0.8675], ["O", 0.9234, 0.3862, 0.8665], ["O", 0.1085, 0.9081, 0.8768], ["La", 0.3593, 0.8541, 0.804], ["O", 0.4103, 0.8162, 0.8733], ["La", 0.8267, 0.5553, 0.832], ["O", 0.2891, 0.9214, 0.6567], ["O", 0.2372, 0.5534, 0.701], ["La", 0.136, 0.1069, 0.9058], ["La", 0.6835, 0.8746, 0.8], ["O", 0.6219, 0.1255, 0.4476], ["La", 0.968, 0.2787, 0.7974], ["La", 0.8862, 0.1079, 0.516], ["La", 0.0559, 0.547, 0.6592], ["O", 0.8142, 0.1168, 0.7983], ["O", 0.5307, 0.0402, 0.8178], ["O", 0.4552, 0.9836, 0.4761], ["O", 0.3776, 0.3669, 0.9861], ["O", 0.9535, 0.4943, 0.4816], ["O", 0.3677, 0.0111, 0.5671], ["O", 0.7813, 0.8586, 0.6136], ["O", 0.3405, 0.172, 0.8827], ["La", 0.8455, 0.0711, 0.7221], ["O", 0.6134, 0.5631, 0.6339], ["O", 0.1078, 0.1242, 0.8273], ["O", 0.1944, 0.8464, 0.5651], ["O", 0.4866, 0.2912, 0.7786], ["O", 0.3083, 0.0238, 0.7574], ["O", 0.9732, 0.5652, 0.7801], ["La", 0.8011, 0.2434, 0.9144], ["La", 0.4923, 0.0117, 0.7084], ["La", 0.5129, 0.4987, 0.8056], ["O", 0.499, 0.2051, 0.544], ["O", 0.1276, 0.1244, 0.987], ["O", 0.3298, 0.4146, 0.8393], ["La", 0.7204, 0.385, 0.7151], ["O", 0.6492, 0.6724, 0.8205], ["Zr", 0.0171, 0.204, 0.6105], ["O", 0.6768, 0.8889, 0.8762], ["O", 0.3722, 0.6774, 0.5992], ["O", 0.553, 0.8513, 0.5617], ["La", 0.2072, 0.6525, 0.5449], ["La", 0.7502, 0.5215, 0.4991], ["O", 0.1731, 0.1942, 0.6423], ["La", 0.7797, 0.4278, 0.6068], ["Zr", 0.0523, 0.9471, 0.8155], ["La", 0.2125, 0.9956, 0.5128], ["O", 0.2835, 0.2135, 0.4871], ["O", 0.0459, 0.0478, 0.4674], ["La", 0.181, 0.0562, 0.7011], ["La", 0.403, 0.3744, 0.906], ["O", 0.6475, 0.1315, 0.7358], ["O", 0.7054, 0.0219, 0.5424], ["La", 0.7243, 0.0883, 0.6173], ["Zr", 0.4538, 0.3607, 0.5154], ["O", 0.3996, 0.3971, 0.6384], ["La", 0.4088, 0.6793, 0.71], ["Zr", 0.5237, 0.02, 0.5335], ["Zr", 0.6419, 0.1951, 0.8023], ["Zr", 0.7496, 0.813, 0.5516], ["La", 0.1798, 0.5483, 0.8075], ["O", 0.3683, 0.175, 0.6898], ["O", 0.2366, 0.5303, 0.9488], ["O", 0.831, 0.6598, 0.8959], ["O", 0.5213, 0.5087, 0.7261], ["O", 0.8773, 0.8745, 0.9828], ["O", 0.93, 0.0868, 0.897], ["O", 0.7069, 0.2784, 0.6516], ["O", 0.7701, 0.2883, 0.4782], ["O", 0.2651, 0.9627, 0.9494], ["O", 0.798, 0.441, 0.9548], ["La", 0.5994, 0.6958, 0.8986], ["O", 0.8335, 0.5297, 0.6739], ["O", 0.3823, 0.3769, 0.4472], ["O", 0.7743, 0.6326, 0.5603], ["O", 0.0684, 0.1093, 0.559], ["O", 0.9125, 0.888, 0.5426], ["O", 0.542, 0.5018, 0.4753], ["O", 0.8996, 0.2712, 0.7299], ["O", 0.5038, 0.8364, 0.752], ["O", 0.5298, 0.2216, 0.9525], ["O", 0.5456, 0.5022, 0.8808], ["O", 0.3587, 0.6415, 0.7842], ["Zr", 0.4708, 0.5195, 0.6007], ["O", 0.023, 0.9838, 0.7496], ["La", 0.3487, 0.3715, 0.714], ["La", 0.0012, 0.5206, 0.924], ["O", 0.1346, 0.6175, 0.4505], ["O", 0.0733, 0.6493, 0.597], ["O", 0.4522, 0.7623, 0.9565], ["O", 0.6259, 0.624, 0.9801], ["O", 0.9903, 0.3836, 0.6177], ["La", 0.5275, 0.0414, 0.8959], ["La", 0.3707, 0.1916, 0.6152], ["La", 0.7306, 0.7254, 0.666], ["O", 0.1479, 0.8045, 0.7921], ["O", 0.0421, 0.7256, 0.9567], ["O", 0.9389, 0.0711, 0.6473], ["O", 0.1249, 0.6109, 0.8739], ["O", 0.844, 0.2199, 0.577], ["O", 0.9835, 0.7525, 0.6733], ["La", 0.2446, 0.759, 0.9164], ["O", 0.343, 0.4525, 0.5492], ["O", 0.5206, 0.8099, 0.6609], ["Zr", 0.4123, 0.8635, 0.6117], ["O", 0.7213, 0.0376, 0.948], ["La", 0.3127, 0.2018, 0.8085], ["La", 0.8766, 0.8791, 0.9017], ["La", 0.9731, 0.757, 0.745], ["O", 0.586, 0.4377, 0.5551], ["O", 0.7235, 0.3775, 0.7938], ["O", 0.7313, 0.7395, 0.4828], ["O", 0.2583, 0.793, 0.481]]}, "structure_after_r2scan": {"lattice_angstrom": [[10.99, 0.0, 0.0], [0.0, 10.99, 0.0], [0.0, 0.0, 31.768]], "sites_fractional": [["Si", 0.9795, 0.986, 0.4258], ["Si", 0.2785, 0.2636, 0.4373], ["Si", 0.0175, 0.5273, 0.4363], ["Si", 0.2245, 0.7321, 0.4355], ["Si", 0.5151, 0.0277, 0.4306], ["Si", 0.7239, 0.2322, 0.4326], ["Si", 0.481, 0.4805, 0.4276], ["Si", 0.7738, 0.784, 0.4356], ["Ge", 0.1202, 0.3698, 0.397], ["Si", 0.3752, 0.1315, 0.3888], ["Ge", 0.122, 0.8683, 0.3886], ["Si", 0.3723, 0.6321, 0.3921], ["Ge", 0.623, 0.3723, 0.387], ["Si", 0.8697, 0.1311, 0.3883], ["Ge", 0.6201, 0.8736, 0.3923], ["Si", 0.879, 0.635, 0.3923], ["Si", 0.0005, 0.2519, 0.3473], ["Ge", 0.2509, 0.0005, 0.3463], ["Si", 0.9976, 0.7482, 0.3445], ["Ge", 0.2481, 0.4978, 0.3485], ["Si", 0.4982, 0.2484, 0.3438], ["Ge", 0.7475, 0.9995, 0.3457], ["Si", 0.4981, 0.7489, 0.347], ["Ge", 0.7553, 0.5056, 0.3469], ["Si", 0.1236, 0.1264, 0.3027], ["Si", 0.3764, 0.3736, 0.3027], ["Si", 0.1236, 0.6264, 0.3027], ["Si", 0.3764, 0.8736, 0.3027], ["Si", 0.6236, 0.1264, 0.3027], ["Si", 0.8764, 0.3736, 0.3027], ["Si", 0.6236, 0.6264, 0.3027], ["Si", 0.8764, 0.8736, 0.3027], ["Si", 0.9986, 0.0014, 0.2604], ["Si", 0.2514, 0.2486, 0.2604], ["Si", 0.9986, 0.5014, 0.2604], ["Si", 0.2514, 0.7486, 0.2604], ["Si", 0.4986, 0.0014, 0.2604], ["Si", 0.7514, 0.2486, 0.2604], ["Si", 0.4986, 0.5014, 0.2604], ["Si", 0.7514, 0.7486, 0.2604], ["Ge", 0.1236, 0.3736, 0.2172], ["Si", 0.3764, 0.1264, 0.2172], ["Ge", 0.1236, 0.8736, 0.2172], ["Si", 0.3764, 0.6264, 0.2172], ["Ge", 0.6236, 0.3736, 0.2172], ["Si", 0.8764, 0.1264, 0.2172], ["Ge", 0.6236, 0.8736, 0.2172], ["Si", 0.8764, 0.6264, 0.2172], ["Si", 0.9986, 0.2486, 0.173], ["Ge", 0.2514, 0.0014, 0.173], ["Si", 0.9986, 0.7486, 0.173], ["Ge", 0.2514, 0.5014, 0.173], ["Si", 0.4986, 0.2486, 0.173], ["Ge", 0.7514, 0.0014, 0.173], ["Si", 0.4986, 0.7486, 0.173], ["Ge", 0.7514, 0.5014, 0.173], ["Si", 0.1236, 0.1264, 0.1297], ["Si", 0.3764, 0.3736, 0.1297], ["Si", 0.1236, 0.6264, 0.1297], ["Si", 0.3764, 0.8736, 0.1297], ["Si", 0.6236, 0.1264, 0.1297], ["Si", 0.8764, 0.3736, 0.1297], ["Si", 0.6236, 0.6264, 0.1297], ["Si", 0.8764, 0.8736, 0.1297], ["Si", 0.9984, 0.003, 0.0871], ["Si", 0.253, 0.2477, 0.0873], ["Si", 0.9981, 0.5024, 0.0868], ["Si", 0.2519, 0.7476, 0.0873], ["Si", 0.5013, 0.9979, 0.0865], ["Si", 0.7531, 0.2481, 0.0862], ["Si", 0.5019, 0.4963, 0.0885], ["Si", 0.75, 0.7499, 0.0869], ["Ge", 0.1237, 0.3742, 0.0445], ["Si", 0.3816, 0.125, 0.0438], ["Ge", 0.1202, 0.8693, 0.045], ["Si", 0.3823, 0.6235, 0.0462], ["Ge", 0.6212, 0.3679, 0.0435], ["Si", 0.8816, 0.1316, 0.0415], ["Ge", 0.6201, 0.8684, 0.0415], ["Si", 0.876, 0.6287, 0.0433], ["Si", 0.031, 0.2336, 0.9985], ["Ge", 0.2398, 0.0077, 0.003], ["Si", 0.9772, 0.7724, 0.0001], ["Ge", 0.2703, 0.4868, 0.0023], ["Si", 0.482, 0.2626, 0.9986], ["Ge", 0.7618, 0.9909, 0.9999], ["Si", 0.5184, 0.7159, 0.9997], ["Ge", 0.7378, 0.5089, 0.0011], ["O", 0.8703, 0.8961, 0.4442], ["O", 0.5199, 0.0367, 0.6306], ["O", 0.1813, 0.3222, 0.7675], ["O", 0.7812, 0.8383, 0.731], ["O", 0.0063, 0.2903, 0.9523], ["O", 0.8972, 0.8454, 0.8211], ["La", 0.013, 0.8535, 0.6063], ["O", 0.6394, 0.2044, 0.8677], ["O", 0.9244, 0.3847, 0.8668], ["O", 0.1091, 0.9039, 0.8768], ["La", 0.358, 0.8476, 0.8048], ["O", 0.4089, 0.8157, 0.8742], ["La", 0.8269, 0.5504, 0.8322], ["O", 0.2929, 0.9155, 0.6596], ["O", 0.2311, 0.5533, 0.7015], ["La", 0.1347, 0.102, 0.9059], ["La", 0.6828, 0.8682, 0.8011], ["O", 0.6227, 0.1251, 0.4456], ["La", 0.9669, 0.2746, 0.7961], ["La", 0.8802, 0.107, 0.5152], ["La", 0.0531, 0.5426, 0.6577], ["O", 0.8134, 0.1087, 0.7979], ["O", 0.5315, 0.0351, 0.8176], ["O", 0.4533, 0.9854, 0.4753], ["O", 0.3779, 0.3667, 0.9876], ["O", 0.9503, 0.4951, 0.4795], ["O", 0.365, 0.0069, 0.5684], ["O", 0.7761, 0.8542, 0.6132], ["O", 0.3378, 0.1675, 0.8831], ["La", 0.8445, 0.0624, 0.7217], ["O", 0.6095, 0.5608, 0.6337], ["O", 0.1049, 0.1189, 0.8275], ["O", 0.183, 0.8485, 0.5635], ["O", 0.488, 0.285, 0.7799], ["O", 0.306, 0.0179, 0.7581], ["O", 0.9725, 0.5602, 0.7799], ["La", 0.7997, 0.2392, 0.9156], ["La", 0.4901, 0.0085, 0.7104], ["La", 0.5105, 0.493, 0.8062], ["O", 0.4902, 0.2042, 0.5431], ["O", 0.1291, 0.1254, 0.9877], ["O", 0.3251, 0.4076, 0.8391], ["La", 0.7142, 0.3731, 0.7146], ["O", 0.6465, 0.6654, 0.8218], ["Zr", 0.0144, 0.1994, 0.6094], ["O", 0.6765, 0.8831, 0.8779], ["O", 0.3715, 0.6793, 0.5997], ["O", 0.5496, 0.8492, 0.5614], ["La", 0.2083, 0.6548, 0.5444], ["La", 0.7497, 0.5212, 0.4994], ["O", 0.1723, 0.1851, 0.6403], ["La", 0.7755, 0.4232, 0.6068], ["Zr", 0.051, 0.9416, 0.8155], ["La", 0.2081, 0.9979, 0.5129], ["O", 0.2758, 0.2123, 0.4848], ["O", 0.0425, 0.0466, 0.4667], ["La", 0.1802, 0.0531, 0.7007], ["La", 0.3944, 0.3713, 0.9064], ["O", 0.6485, 0.1307, 0.735], ["O", 0.6989, 0.0208, 0.5416], ["La", 0.723, 0.0832, 0.6169], ["Zr", 0.4533, 0.3628, 0.5148], ["O", 0.3926, 0.398, 0.6374], ["La", 0.4087, 0.6754, 0.7102], ["Zr", 0.518, 0.0187, 0.5335], ["Zr", 0.6434, 0.1897, 0.8029], ["Zr", 0.7426, 0.8112, 0.5509], ["La", 0.1775, 0.5447, 0.8083], ["O", 0.366, 0.1739, 0.6908], ["O", 0.2348, 0.526, 0.9497], ["O", 0.8287, 0.6544, 0.8966], ["O", 0.5183, 0.503, 0.7262], ["O", 0.8763, 0.8734, 0.9836], ["O", 0.9278, 0.0813, 0.8992], ["O", 0.6983, 0.2735, 0.65], ["O", 0.7701, 0.2876, 0.4768], ["O", 0.2639, 0.9608, 0.9506], ["O", 0.7983, 0.4387, 0.9566], ["La", 0.5982, 0.6898, 0.8995], ["O", 0.8296, 0.519, 0.6736], ["O", 0.3807, 0.3771, 0.446], ["O", 0.7716, 0.6315, 0.5599], ["O", 0.0637, 0.1107, 0.5567], ["O", 0.9039, 0.8887, 0.5418], ["O", 0.543, 0.5009, 0.474], ["O", 0.8989, 0.2623, 0.7289], ["O", 0.5027, 0.831, 0.753], ["O", 0.5271, 0.2213, 0.9527], ["O", 0.5369, 0.4979, 0.8822], ["O", 0.3569, 0.6346, 0.7846], ["Zr", 0.4672, 0.5197, 0.6002], ["O", 0.0222, 0.977, 0.7494], ["La", 0.3411, 0.3706, 0.7142], ["La", 0.9998, 0.5172, 0.9245], ["O", 0.1328, 0.6182, 0.4489], ["O", 0.0702, 0.645, 0.595], ["O", 0.4507, 0.7584, 0.9575], ["O", 0.6264, 0.6234, 0.9816], ["O", 0.989, 0.378, 0.6171], ["La", 0.5265, 0.0372, 0.8964], ["La", 0.3717, 0.1898, 0.6161], ["La", 0.7316, 0.718, 0.6661], ["O", 0.1462, 0.7986, 0.7924], ["O", 0.0396, 0.7236, 0.9573], ["O", 0.9368, 0.0663, 0.6464], ["O", 0.1265, 0.608, 0.8749], ["O", 0.8404, 0.2166, 0.5766], ["O", 0.9749, 0.7437, 0.6722], ["La", 0.2445, 0.7572, 0.9175], ["O", 0.3418, 0.4585, 0.5471], ["O", 0.5239, 0.807, 0.6622], ["Zr", 0.4161, 0.8628, 0.6139], ["O", 0.716, 0.0381, 0.9498], ["La", 0.3113, 0.1966, 0.8087], ["La", 0.878, 0.8715, 0.9017], ["La", 0.9745, 0.7509, 0.7445], ["O", 0.584, 0.4357, 0.5545], ["O", 0.7259, 0.3694, 0.7942], ["O", 0.729, 0.7387, 0.4819], ["O", 0.2552, 0.794, 0.48]]}, "definitions": "The barrier for holes is the channel's valence edge less the insulator's, and that for electrons is the insulator's conduction edge less the channel's. By our own rule, the glass's valence edge passes over one filled level for every 20 anions, which in oxides usually puts it 0.2 to 0.7 eV under the highest, and with nitrogen can put it further. Its conduction edge passes over up to as many empty levels that are spread over fewer than ten atoms.", "run_times": ["r²SCAN and HSE06 on the channel's crystal in our DFT code (8 atoms): 120 s on 16 vCPUs (Intel Xeon).", "melt, quench and vibrations of the glass with PET-MAD, 6 runs (91 atoms): 1,679 to 1,784 s each on 4 vCPUs (AMD EPYC).", "r²SCAN relaxation of the glass in our DFT code, 6 runs (91 atoms): 136 to 759 s each on 16 vCPUs (AMD EPYC, Intel Xeon).", "levels of the glass in our DFT code, once with HSE06 and twice with dielectric-dependent PBE0, 6 runs (91 atoms): 269 to 463 s each on 16 vCPUs (AMD EPYC, Intel Xeon).", "melt and quench of the insulator on the channel with PET-MAD, 10 runs (208 atoms): 804 to 1,732 s each on 16 vCPUs (AMD EPYC, Intel Xeon).", "r²SCAN relaxation of the stack in our DFT code, 10 runs (208 atoms): 160 to 319 s each on 16 vCPUs (AMD EPYC, Intel Xeon)."]}